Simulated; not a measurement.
{"formula": "RhIr2Ga4", "space_group": "I4/mmm", "property": "relaxed structure and formation energy", "method": {"name": "r²SCAN", "program": "our DFT code", "known_error": "On alloys and other crystals with few anions or none in our tests, it missed measured formation enthalpies by 0.05 eV per atom and volumes by 1.5% on average. Its competing phases and elements may have used any of our builds. Put on one zero, their energies agreed within 0.13 meV per atom in nine of ten, but about one magnetic run in fifty ended in another state."}, "notes": ["A learned potential took the relaxation's first steps, and DFT finished it. No distortion of lower symmetry was looked for, except any that an order of spins or orbitals brings, so the crystal may be unstable against one.", "The values with spin–orbit coupling rest on a further run, with no atom moved. All the others leave it out. In our tests on six compounds, our DFT code and VASP differed by 0.01 eV per atom on average in the coupling's effect on the formation energy.", "The hull is built from a list of measured and predicted phases of these elements, in the same method. Most of those were relaxed by a learned potential and then loosely by DFT, which in a few left the potential's cell as it was.", "In our tests the cohesive energies of 22 transition metals missed by 0.4 eV per atom on average, and a compound carries its elements' errors in proportion.", "The states at the Fermi level are averaged over about 0.1 eV.", "The formation energy is relative to fcc Rh, fcc Ir and α-Ga.", "Our list of phases has no other structure of this formula, so none was compared."], "values": {"formation_energy_eV_per_atom": -0.464, "energy_above_hull_meV_per_atom": 103, "cohesive_energy_eV_per_atom": 4.9, "band_gap_eV": 0.0, "states_at_fermi_level_per_eV_per_atom": 0.39, "unenhanced_sommerfeld_coefficient_mJ_per_K2_per_mol_of_atoms": 0.91, "density_g_per_cm3": 11.98, "volume_Å3_per_atom": 15.17, "magnetic_order": "none", "formation_energy_with_spin_orbit_eV_per_atom": -0.447, "band_gap_with_spin_orbit_eV": 0.0, "states_at_fermi_level_with_spin_orbit_per_eV_per_atom": 0.42, "dimensions_of_bonding": 3, "is_polar": false, "nearest_neighbours_Å": {"Ir–Ga": 2.58, "Rh–Ga": 2.58}, "neighbours": {"Rh": "8 Ga at 2.58 Å and 4 Ir at 3.02 Å [distorted cuboctahedron]", "Ir": "8 Ga at 2.58 Å, 2 Ir at 2.91 Å and 2 Rh at 3.02 Å [distorted cuboctahedron]", "Ga": "2 Rh at 2.58 Å, 4 Ir at 2.58 Å and 6 Ga (2 at 2.91 and 4 at 3.02 Å)"}, "lowest_mixture_of_other_formulas": [{"formula": "Ir3Ga5", "space_group": "P-4n2", "share_of_atoms": 0.571, "formation_energy_eV_per_atom": -0.517, "structure_is_from": "the Materials Project"}, {"formula": "RhIrGa2", "space_group": "Fm-3m", "share_of_atoms": 0.286, "formation_energy_eV_per_atom": -0.586, "structure_is_from": "the Materials Project"}, {"formula": "RhGa", "space_group": "Pm-3m", "share_of_atoms": 0.143, "formation_energy_eV_per_atom": -0.727, "structure_is_from": "the Materials Project"}], "energy_above_that_mixture_meV_per_atom": 103}, "structure": {"cell": {"a": 6.043, "c": 5.816}, "sites": [["Rh", "2a", 0, 0, 0], ["Ir", "4c", 0, 0.5, 0], ["Ga", "8f", 0.25, 0.25, 0.25]], "relaxed_in": "r²SCAN", "before_relaxation": {"source": "a calculated one from the Alexandria database", "space_group": "I4/mmm", "cell": {"a": 6.106, "c": 5.896}, "sites": [["Rh", "2a", 0, 0, 0], ["Ir", "4c", 0, 0.5, 0], ["Ga", "8f", 0.25, 0.25, 0.25]]}}, "notes_on_the_results": {"notes": ["No lower state came from starting with parallel or opposed spins."]}, "run_times": {"relaxation_and_ground_state": ["The learned potential PET-MAD, first guess at the structure, which DFT may not use (7 atoms): 10 s on 4 vCPUs (AMD EPYC).", "Our DFT code, r²SCAN single point, 10 runs: from 7 s (7 atoms, 288 k-points, light settings) to 33 s (14 atoms, 144 k-points, spin-polarised, light settings) on 4 vCPUs (Intel Xeon), summing to 2.6 min.", "Our DFT code, r²SCAN single point (14 atoms, 180 k-points, spin-polarised, light settings): 9 s on 16 vCPUs (AMD EPYC).", "Our DFT code, r²SCAN relaxation (7 atoms, 7×7×7 k-mesh, 5 steps): 13 s on 4 vCPUs (Intel Xeon).", "Our DFT code, r²SCAN relaxation (7 atoms, 768 k-points, 4 steps): 8 s on 16 vCPUs (Intel Xeon).", "Our DFT code, r²SCAN single point with band energies (7 atoms, 8×8×8 k-mesh, bands at 197 k-points): 19 s on 4 vCPUs (Intel Xeon).", "Our DFT code, r²SCAN single point with density of states (7 atoms, 192 k-points, 1,536-point k-mesh for the density of states): 16 s on 4 vCPUs (Intel Xeon).", "Our DFT code, r²SCAN+SOC single point with density of states (7 atoms, 192 k-points, 1,536-point k-mesh for the density of states): 19 s on 16 vCPUs (Intel Xeon).", "Together these used 24 vCPU-minutes."]}}